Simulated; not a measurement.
{"formula": "Li2Cu2TeO6", "space_group": "C2/m", "property": "electric field gradients and quadrupole couplings", "method": {"name": "r²SCAN+U (U = 3 eV on Cu)", "program": "dft", "known_error": "In our tests on 74 crystals, none a known magnet or with a U, 83 quadrupole couplings lay typically 10% from the measured ones, but small ones can be far off, and in four salts with nearly degenerate d orbitals Fe's Mössbauer splittings were mostly 1.6 to 3 times too large."}, "notes": ["The gradients are for atoms at rest. Vzz is the tensor's principal value of largest size. A coupling is the size of eQVzz/h, for the isotope's tabulated quadrupole moment Q (Stone, IAEA, INDC(NDS)-0833, 2021). A site's number counts its element's sites in the structure's order.", "Spin–orbit coupling is left out, which can move the gradients at and beside Te. In our tests it moved some heavy elements' by next to nothing, and Bi's in Bi₂Se₃ by over half.", "The gradients are those of the magnetic state, whose order, uneven filling of the orbitals or slight distortion can give a site a gradient or an asymmetry that the structure's symmetry forbids. Where it makes a site's atoms differ, the largest is given. An NQR line leaves out the hyperfine field of that order, which would split it.", "The remaining notes are on the crystal's structure and ground state.", "In our tests on ten oxides and oxychlorides of divalent Cu, the gap in r²SCAN with a U missed measured ones by 0.4 eV on average, and was from 1.0 too narrow to 0.4 too wide.", "r²SCAN+U can choose the wrong magnetic order, or give one to a crystal that really has none."], "caution": "The crystal's structure or ground state is in some doubt; see the notes after the results.", "values": {"sites": {"Li": {"Vzz_1e21_V_per_m2": -0.091, "asymmetry": 0.29, "isotope": "7Li", "quadrupole_coupling_size_MHz": 0.088, "highest_NQR_line_MHz": 0.045}, "Cu": {"Vzz_1e21_V_per_m2": -14.0, "asymmetry": 0.16, "Vzz_axis": "at 82° to its shortest bond (to O)", "isotope": "63Cu", "quadrupole_coupling_size_MHz": 74.7, "highest_NQR_line_MHz": 37.5}, "Te": {"Vzz_1e21_V_per_m2": -5.66, "asymmetry": 0.7}, "O1": {"Vzz_1e21_V_per_m2": 8.19, "asymmetry": 0.32, "isotope": "17O", "quadrupole_coupling_size_MHz": 5.07, "highest_NQR_line_MHz": 1.49}, "O2": {"Vzz_1e21_V_per_m2": 9.59, "asymmetry": 0.59, "isotope": "17O", "quadrupole_coupling_size_MHz": 5.94, "highest_NQR_line_MHz": 1.68}}}, "structure": {"cell": {"a": 5.658, "b": 8.601, "c": 5.343, "beta": 115.42}, "sites": [["Li", "4g", 0, 0.1987, 0], ["Cu", "4h", 0, 0.3365, 0.5], ["Te", "2c", 0, 0, 0.5], ["O", "4i", 0.2366, 0, 0.3179], ["O", "8j", 0.1956, 0.1656, 0.7438]], "relaxed_in": "r²SCAN+U (U = 3 eV on Cu)", "starting_structure": "a calculated one from the Materials Project"}, "ground_state": {"method": "r²SCAN+U", "program": "dft", "energy_above_hull_meV_per_atom": 0, "magnetic_order": "antiferromagnetic"}, "notes_on_the_results": {"notes": ["By Löwdin's projections, Cu's d orbitals hold 9.31 electrons, and dxy + dx²−y² − (dxz + dyz)/2 − dz² is −0.63, with z along the axis of Vzz. These counts move charge from anions to cations, so they compare only between sites with like neighbours, and to about 0.03 electron. A positive imbalance makes Vzz more positive, but uneven p orbitals, which aren't counted, often outweigh it.", "The remaining notes are on the crystal's structure and ground state.", "The electrons with a U may settle in several states, and this is the lowest that a search found in this cell."]}, "run_times": {"this_property": ["r²SCAN+U single point with electric field gradients (22 atoms, 168 k-points, spin-polarised): 25 s on 16 vCPUs (AMD EPYC).", "r²SCAN+U single point (22 atoms, 168 k-points, spin-polarised): 35 s on 16 vCPUs (AMD EPYC).", "Together these used 16 vCPU-minutes."]}}